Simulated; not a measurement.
{"formula": "Rb3SbS3", "space_group": "P2_13", "property": "refractive index and optical absorption", "method": {"name": "r²SCAN+rVV10 by independent particles, moved to HSE06's gap, without excitons, local fields, phonons or spin–orbit coupling", "program": "dft", "known_error": "In our tests on 54 crystals with direct gaps over 1.2 eV, it missed the refractive index measured below the gap by 3% on average, while Abbe numbers were about a quarter too high, and absorption near the edge was often only half the measured."}, "notes": ["If p, d or f levels of Sb form a band edge, spin–orbit coupling mixes them, which can brighten a weak or forbidden transition, though not one that parity forbids.", "The onsets share the error of HSE06's gap. In our tests on 150 semiconductors to which it gave 1 to 4 eV, HSE06 missed the measured gap by 0.3 eV on average, and was up to about 1 eV too narrow in ionic ones.", "Coordinates of k are in the reciprocal axes of the conventional cell.", "The remaining notes are on the crystal's structure and ground state.", "The gap in r²SCAN+rVV10 is typically 20 to 30% too narrow, by our tests."], "caution": "Some of these results are doubtful; see the notes after them.", "values": {"refractive_index_at_long_wavelengths": 1.99, "electronic_permittivity": 3.98, "refractive_index_at_589_nm": 2.09, "abbe_number": 13, "onset_of_direct_absorption_at_1_per_μm_eV": 3.66, "onset_above_band_gap_eV": 0.09, "onset_of_direct_absorption_at_10_per_μm_eV": 3.67, "direct_absorption_at_589_nm_per_μm": 0, "efficiency_of_an_ideal_solar_cell_0.5_μm_thick_by_direct_absorption_percent": 0.6}, "structure": {"cell": {"a": 9.769}, "sites": [["Rb", "4a", 0.0601, 0.0601, 0.0601], ["Rb", "4a", 0.5656, 0.5656, 0.5656], ["Rb", "4a", 0.8216, 0.8216, 0.8216], ["Sb", "4a", 0.2789, 0.2789, 0.2789], ["S", "12b", 0.0406, 0.2553, 0.3483]], "relaxed_in": "r²SCAN+rVV10", "starting_structure": "a calculated one from the Materials Project"}, "ground_state": {"method": "r²SCAN+rVV10", "program": "dft", "energy_above_hull_meV_per_atom": 0, "magnetic_order": "none"}, "notes_on_the_results": {"notes": ["Every transition is moved up by 0.56 eV, which makes the least direct gap 3.66 eV, as in HSE06. The band gap in HSE06 is 3.57 eV, and without phonons nothing is absorbed between the two.", "The transition across r²SCAN+rVV10's least direct gap, at a point near k = (0.33, 0.33, 0.33), is weak: its Kane energy 2|p|²/m is 0.31 eV, as a mean over polarisations. That is summed over the 2 transitions within about 0.03 eV of the lowest. The first transition at that point whose mean Kane energy is 1 eV or more lies 0.67 eV higher. But absorption is strong just above that gap, so the transition across the least direct gap doesn't describe the edge.", "Up to 11 eV, the mean ε₂, smoothed, has peaks of 2.3 at 3.8 eV, 4.4 at 4.3 eV and 7.4 at 6.6 eV.", "Spin–orbit coupling, which is left out, narrows the least direct gap by 0.05 eV, and may move the onsets by as much."]}, "run_times": {"this_property": ["HSE06 single point with band energies (28 atoms, 2×2×2 k-mesh, bands at 2 k-points): 36 s on 32 vCPUs (AMD EPYC).", "r²SCAN+rVV10 single point with independent-particle optics, 2 runs (28 atoms, 3×3×3 k-mesh): 33 s (1 k-point for the optics, 65 empty bands) and 4.7 min (160 empty bands) on 16 vCPUs (AMD EPYC).", "Together these used 1.7 vCPU-hours."]}}